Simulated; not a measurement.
{"formula": "C26H48Cl2P2Pd", "space_group": "P1", "property": "orbital make-up of the electronic states", "method": {"name": "r²SCAN+rVV10, with Löwdin's projections of the states", "program": "our DFT code", "known_error": "In our tests on 61 crystals, our DFT code and VASP agreed within 0.05 eV on a centre and 1 point on a share nine times in ten, but another choice of orbitals often changes a share by 10 to 60% of itself, and typically moves a centre by 0.1 eV, or by 0.3 for an early metal's d and 0.7 for a metal's p."}, "notes": ["Our DFT code projects the states on free atoms' orbitals, made orthogonal by Löwdin's method, and our own script averages over energy, so counts and shares are approximate.", "A shell's centre is the mean energy of the middle 80% of its filled states, over all its element's atoms, and its marks are the means around their 10% and 90% points. Its count includes its share of the bonds, so a formally empty shell has one too.", "Energies are from the valence-band top, and states are counted down to −12 eV, or −17 for C 2p, P 3p and Cl 3p. A shell may have gaps between its marks, so its centre is a mean and needn't be a level. Weight in a distant band can pull a mark far out, and the centre too.", "The shares of the highest filled and the lowest empty state are means over any states that are degenerate with them. Those within 0.3 eV can differ, since a flatter band nearby can outweigh that state.", "The rest of the states lies in shells that aren't named, such as most elements' outer s, or in no orbital, as between the atoms. Most metals' empty p shells aren't projected on, so their neighbours' counts and shares take in part of that weight.", "The remaining notes are on the crystal's structure and ground state.", "In a crystal of molecules, the gap in r²SCAN+rVV10 was typically 35 to 45% narrower than by G₀W₀ in our tests."], "values": {"filled_shells": {"Pd 4d": {"electrons_per_atom": 9.0, "centre_eV": -1.65, "lower_mark_eV": -4.0, "upper_mark_eV": -0.2}, "C 2p": {"electrons_per_atom": 3.3, "centre_eV": null, "lower_mark_eV": null, "upper_mark_eV": -1.9}, "P 3p": {"electrons_per_atom": 2.8, "centre_eV": null, "lower_mark_eV": null, "upper_mark_eV": -1.1}, "H 1s": {"electrons_per_atom": 0.7, "centre_eV": -4.8, "lower_mark_eV": -9.7, "upper_mark_eV": -2.0}, "Cl 3p": {"electrons_per_atom": 5.6, "centre_eV": -1.1, "lower_mark_eV": -3.0, "upper_mark_eV": -0.1}}, "shares_within_0.3_eV_of_the_valence_band_top_percent": {"Cl 3p": 48, "Pd 4d": 36, "C 2p": 5, "P 3p": 5, "H 1s": 1, "the rest": 4}, "shares_within_0.3_eV_of_the_conduction_band_bottom_percent": {"P 3p": 30, "Pd 4d": 29, "Cl 3p": 16, "C 2p": 5, "H 1s": 4, "the rest": 15}, "shares_of_the_highest_filled_state_percent": {"Cl 3p": 49, "Pd 4d": 26, "P 3p": 10, "C 2p": 8, "H 1s": 2, "the rest": 5}, "shares_of_the_lowest_empty_state_percent": {"Pd 4d": 30, "P 3p": 28, "Cl 3p": 15, "H 1s": 5, "C 2p": 5, "the rest": 16}}, "structure": {"cell": {"a": 7.286, "b": 9.201, "c": 10.705, "alpha": 94.21, "beta": 108.22, "gamma": 100.04}, "sites": [["Pd", "1a", 0.0006, 0.0037, 0.0005], ["C", "1a", 0.0304, 0.3908, 0.2005], ["C", "1a", 0.0462, 0.8363, 0.5873], ["C", "1a", 0.083, 0.2171, 0.6678], ["C", "1a", 0.1205, 0.7067, 0.1691], ["C", "1a", 0.1787, 0.3564, 0.6238], ["C", "1a", 0.201, 0.5003, 0.3034], ["C", "1a", 0.2337, 0.1686, 0.7836], ["C", "1a", 0.2687, 0.4833, 0.7387], ["C", "1a", 0.2847, 0.6273, 0.2397], ["C", "1a", 0.3255, 0.2961, 0.8995], ["C", "1a", 0.3425, 0.9961, 0.3788], ["C", "1a", 0.342, 0.8076, 0.9979], ["C", "1a", 0.3596, 0.9153, 0.8991], ["C", "1a", 0.4103, 0.9865, 0.2569], ["C", "1a", 0.4187, 0.4358, 0.8547], ["C", "1a", 0.4872, 0.1428, 0.2297], ["C", "1a", 0.51, 0.0837, 0.4997], ["C", "1a", 0.5877, 0.2388, 0.4732], ["C", "1a", 0.6539, 0.2292, 0.3517], ["C", "1a", 0.6763, 0.6571, 0.5994], ["C", "1a", 0.7605, 0.6195, 0.4902], ["C", "1a", 0.8386, 0.7399, 0.7256], ["C", "1a", 0.8689, 0.4688, 0.1262], ["C", "1a", 0.8804, 0.7579, 0.4615], ["C", "1a", 0.9509, 0.5977, 0.0631], ["C", "1a", 0.9589, 0.8781, 0.6945], ["P", "1a", 0.1397, 0.9965, 0.8424], ["P", "1a", 0.2175, 0.8746, 0.1091], ["H", "1a", 0.0202, 0.1288, 0.5831], ["H", "1a", 0.0689, 0.3889, 0.5407], ["H", "1a", 0.0586, 0.7502, 0.2413], ["H", "1a", 0.0851, 0.3375, 0.1281], ["H", "1a", 0.1338, 0.9344, 0.5659], ["H", "1a", 0.1461, 0.7606, 0.6228], ["H", "1a", 0.1496, 0.5135, 0.771], ["H", "1a", 0.1504, 0.5473, 0.381], ["H", "1a", 0.2089, 0.3198, 0.9376], ["H", "1a", 0.215, 0.0497, 0.3571], ["H", "1a", 0.2949, 0.3305, 0.5862], ["H", "1a", 0.2508, 0.6992, 0.9471], ["H", "1a", 0.3179, 0.4435, 0.3532], ["H", "1a", 0.2928, 0.8848, 0.4011], ["H", "1a", 0.3542, 0.1408, 0.7512], ["H", "1a", 0.3376, 0.5826, 0.7065], ["H", "1a", 0.3456, 0.5816, 0.1673], ["H", "1a", 0.3648, 0.202, 0.2031], ["H", "1a", 0.3888, 0.8634, 0.8139], ["H", "1a", 0.4068, 0.7051, 0.3145], ["H", "1a", 0.4367, 0.2622, 0.9805], ["H", "1a", 0.4614, 0.09, 0.5864], ["H", "1a", 0.4804, 0.5257, 0.9384], ["H", "1a", 0.4854, 1.0082, 0.9452], ["H", "1a", 0.4696, 0.302, 0.4554], ["H", "1a", 0.4879, 0.7912, 0.0561], ["H", "1a", 0.5332, 0.9276, 0.2767], ["H", "1a", 0.5432, 0.4131, 0.8247], ["H", "1a", 0.5421, 0.135, 0.146], ["H", "1a", 0.5683, 0.7276, 0.5645], ["H", "1a", 0.6312, 0.0235, 0.5247], ["H", "1a", 0.5968, 0.5555, 0.6218], ["H", "1a", 0.7062, 0.3403, 0.3304], ["H", "1a", 0.6422, 0.5634, 0.3999], ["H", "1a", 0.708, 0.2994, 0.5606], ["H", "1a", 0.7785, 0.1725, 0.3709], ["H", "1a", 0.754, 0.3881, 0.0495], ["H", "1a", 0.7747, 0.7729, 0.8005], ["H", "1a", 0.7849, 0.8355, 0.4222], ["H", "1a", 0.8004, 0.5128, 0.1948], ["H", "1a", 0.8352, 0.6564, 0.0148], ["H", "1a", 0.8567, 0.5403, 0.522], ["H", "1a", 0.8561, 0.9514, 0.657], ["H", "1a", 0.9359, 0.6648, 0.7682], ["H", "1a", 0.9414, 0.7286, 0.3843], ["H", "1a", 0.9612, 0.2398, 0.7], ["H", "1a", 0.9698, 0.3002, 0.246], ["H", "1a", 1.0031, 0.5518, 0.9859], ["Cl", "1a", 0.7816, 0.1468, 0.8738], ["Cl", "1a", 0.8432, 0.9744, 0.1646]], "relaxed_in": "r²SCAN+rVV10", "starting_structure": "a measured one from the Crystallography Open Database"}, "ground_state": {"method": "r²SCAN+rVV10", "program": "our DFT code", "energy_above_hull_meV_per_atom": 45, "magnetic_order": "none"}, "notes_on_the_results": {"notes": ["Part of C 2p lies far down, among the s bands, which pull its lower mark down to −10.1 eV, and can pull its centre too, which comes out at −4.70 eV, so neither is given as a value.", "Part of P 3p lies far down, among the s bands, which pull its lower mark down to −11.6 eV, and can pull its centre too, which comes out at −4.28 eV, so neither is given as a value.", "The remaining notes are on the crystal's structure and ground state.", "Its volume ends 5% smaller than in the measured structure from which it began. The calculation leaves out thermal and zero-point expansion."]}, "run_times": {"this_property": ["Our DFT code, r²SCAN+rVV10 single point with density of states (79 atoms, 36 k-points, 336-point k-mesh for the density of states): 6.5 min on 16 vCPUs (AMD EPYC)."]}}